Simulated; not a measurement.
{"formula": "Ba3Al2P4", "space_group": "C2/c", "property": "spin–orbit splittings at the band edges", "method": {"name": "r²SCAN with spin–orbit coupling", "program": "dft", "known_error": "In our tests on 11 semiconductors with no atom heavier than tellurium, r²SCAN's split-off energies were typically 5% under the measured ones (in Carrier and Wei, arXiv:cond-mat/0403409), while its gaps are usually too narrow, and its spin splittings have had only one test against measurement (Sakano et al., arXiv:1205.3005)."}, "notes": ["The bands, and so the gap, were made self-consistent with spin–orbit coupling, with no atom moved.", "The crystal has an inversion, which with time reversal keeps every level twofold, so no band's spins are split.", "Coordinates of k are in the reciprocal axes of the conventional cell.", "The remaining notes are on the crystal's structure and ground state.", "The gap in r²SCAN+rVV10 is typically 20 to 30% too narrow, by our tests."], "caution": "The crystal's structure or ground state is in some doubt; see the notes after the results.", "values": {"r²SCAN_gap_without_the_coupling_eV": 1.42, "r²SCAN_gap_with_the_coupling_eV": 1.42, "valence_top_at": "Γ", "conduction_bottom_at": "near k = (0, 0.08, 0)", "valence_spin_splitting_meV": 0, "valence_spin_splitting_coefficient_α_eV_Å": 0, "conduction_spin_splitting_meV": 0, "conduction_spin_splitting_coefficient_α_eV_Å": 0}, "structure": {"cell": {"a": 13.599, "b": 10.476, "c": 6.998, "beta": 94.86}, "sites": [["Ba", "4e", 0, 0.1005, 0.25], ["Ba", "8f", 0.1282, 0.3703, 0.571], ["Al", "8f", 0.2061, 0.1228, 0.9338], ["P", "8f", 0.1222, 0.3141, 0.0275], ["P", "8f", 0.1689, 0.07, 0.6012]], "relaxed_in": "r²SCAN+rVV10", "starting_structure": "a calculated one from the Open Quantum Materials Database"}, "ground_state": {"method": "r²SCAN+rVV10", "program": "dft", "energy_above_hull_meV_per_atom": 12, "magnetic_order": "none"}, "notes_on_the_results": {"notes": ["Without the coupling, neither edge is a threefold level that lies clear of the other bands, so no split-off energy is given.", "The remaining notes are on the crystal's structure and ground state.", "The crystal lies 12 meV per atom above another structure of this formula, one from the Materials Project in space group Pnma."]}, "run_times": {"this_property": ["r²SCAN single point (18 atoms, 24 k-points): 10 s on 4 vCPUs (AMD EPYC).", "r²SCAN single point (18 atoms, 90 k-points): 10 s on 16 vCPUs (AMD EPYC).", "r²SCAN single point with band energies (18 atoms, 24 k-points, bands at 64 k-points): 13 s on 16 vCPUs (AMD EPYC).", "r²SCAN single point with band energies (18 atoms, 24 k-points, bands at 5 k-points): 13 s on 4 vCPUs (AMD EPYC).", "r²SCAN+SOC single point with band energies (18 atoms, 24 k-points, with a search for the band edges over many further k-points): 23 s on 16 vCPUs (AMD EPYC).", "Together these used 14 vCPU-minutes."]}}